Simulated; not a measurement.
{"formula": "Ti3IrO", "space_group": "I4/mcm", "property": "magnetic ground state among collinear orders", "method": {"name": "r²SCAN", "program": "dft", "known_error": "On metals with no moment on V to Ni or in an f shell in our tests, it told rightly whether a magnet has a net moment or is an antiferromagnet in 4 of 7, gave moments to 7 of 18 that have no magnetic order, and made weak magnets' moments several times too large. Its competing phases and elements may have used one too. Put on one zero, their energies agreed within 0.13 meV per atom in nine of ten, but about one magnetic run in fifty ended in another state."}, "notes": ["The moments are spins alone, and a site's is that within a sphere whose radius is about 0.4 of its atom's shortest bond.", "A label such as Ti1 counts that element's sites, in the structure's order.", "The values with spin–orbit coupling rest on a further run, with no atom moved and the spins started along c. All the others leave it out."], "caution": "Some of these results are doubtful; see the notes after them.", "values": {"magnetic_order": "antiferromagnetic", "kind_of_order_is_decided_in_this_method": false, "net_moment_μB_per_formula_unit": 0.0, "site_moments_μB": {"Ti1": [0.15, -0.15]}, "with_spin_orbit": {"sizes_of_spin_moments_μB": {"Ti": {"from": 0.0, "to": 0.15}}}, "without_it_on_the_same_k_points": {"sizes_of_spin_moments_μB": {"Ti": {"from": 0.0, "to": 0.17}}}, "list_of_orders": [{"order": "the ground state's order (spins opposed in half of the Ti1–Ti1 pairs at 4.02 Å and all at 4.16 Å)", "energy_meV_per_magnetic_atom": -2.0}, {"order": "no moments", "energy_meV_per_magnetic_atom": 0}]}, "structure": {"cell": {"a": 5.68, "c": 8.329}, "sites": [["Ti", "4a", 0, 0, 0.25], ["Ti", "8h", 0.1969, 0.6969, 0], ["Ir", "4b", 0, 0.5, 0.25], ["O", "4c", 0, 0, 0]], "relaxed_in": "r²SCAN", "starting_structure": "a calculated one from the Open Quantum Materials Database"}, "ground_state": {"method": "r²SCAN", "program": "dft", "energy_above_hull_meV_per_atom": 6}, "notes_on_the_results": {"notes": ["By their coarse meshes of k-points, the list's energies can be several meV off.", "Another structure of this formula, one from OQMD in space group Cmcm, lies 6 meV per atom below the crystal.", "The magnetic order is undecided, since the lowest states are too close to rank with confidence. The values are for one of them. Spins are opposed in half of the Ti1–Ti1 pairs at 4.02 Å and in all at 4.16 Å. The pairs that O bridges at over 140° are Ti–O–Ti at 4.16 Å (180°), all opposed. Only some starts reach its moments, and DFT often gives such a metal moments that the real one lacks, so this one's may not be real.", "This is the lowest state found from nine collinear starts. The list's distances and energies, per magnetic atom, are from rougher runs with fewer k-points, on the structure relaxed from parallel spins. With the full k-points, and relaxed only where that promised a gain, this state lies 0.4 meV per magnetic atom below the state without moments. Relaxing this order promised next to no gain, so its structure is the one to which the parallel start relaxed. The atoms that count as magnetic here are 1/3 of the Ti."]}}